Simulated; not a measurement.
{"formula": "Ca2LaAgS4", "space_group": "P2/m", "property": "electronic permittivity and Born charges", "method": {"name": "HSE06 perturbation theory, with the ions held, on the structure from r²SCAN", "program": "dft", "known_error": "In our tests of HSE06 on 19 crystals without moments, the electronic permittivity was typically 2% from the measured one, and at worst 35% too low."}, "notes": ["The indices and the reflectance, at normal incidence, hold well below the gap and above the vibrations, and the polarisability is by Clausius and Mossotti's relation. A single permittivity is a mean over directions, and the single index and the reflectance follow from the mean electronic permittivity. The principal indices are listed lowest first, and the birefringence is their spread.", "Tensors have x along a and y in the plane of a and b, and a Born tensor is that of the atom at its site's listed position, with a row for each direction of the field. An element's sites are numbered in the structure's order.", "The remaining notes are on the crystal's structure and ground state.", "r²SCAN puts Cu's and Ag's filled d levels too high, so such a compound's gap is typically 0.6 to 1.1 eV too narrow, and can close."], "caution": "Some of these results are doubtful; see the notes after them.", "values": {"electronic_permittivity": 5.29, "refractive_index": 2.3, "principal_refractive_indices": [2.274, 2.303, 2.322], "birefringence": 0.048, "reflectance_below_the_gap": 0.155, "electronic_polarisability_Å3_per_formula_unit": 26.5, "electronic_permittivity_tensor": [[5.27, 0, -0.11], [0, 5.3, 0], [-0.11, 0, 5.29]], "born_charges_e": [{"site": "Ag", "mean": 1.38, "tensor": [[1.33, 0, 0.12], [0, 1.51, 0], [0.09, 0, 1.31]]}, {"site": "Ca1", "mean": 2.58, "tensor": [[2.68, 0, -0.07], [0, 2.34, 0], [-0.07, 0, 2.74]]}, {"site": "Ca2", "mean": 2.28, "tensor": [[1.91, 0, -0.07], [0, 2.34, 0], [0, 0, 2.59]]}, {"site": "La", "mean": 4.0, "tensor": [[4.06, 0, -0.43], [0, 4.16, 0], [-0.43, 0, 3.8]]}, {"site": "S1", "mean": -2.56, "tensor": [[-2.21, 0, -0.27], [0, -2.88, 0], [-0.25, 0, -2.58]]}, {"site": "S2", "mean": -2.57, "tensor": [[-2.78, 0, 0.49], [0, -2.29, 0], [0.45, 0, -2.64]]}]}, "structure": {"cell": {"a": 6.871, "b": 4.11, "c": 7.081, "beta": 109.26}, "sites": [["Ag", "1a", 0, 0, 0], ["Ca", "1f", 0, 0.5, 0.5], ["Ca", "1g", 0.5, 0, 0.5], ["La", "1e", 0.5, 0.5, 0], ["S", "2m", 0.2494, 0, 0.7441], ["S", "2n", 0.253, 0.5, 0.2553]], "relaxed_in": "r²SCAN", "starting_structure": "a calculated one from the Alexandria database"}, "ground_state": {"method": "r²SCAN", "program": "dft", "energy_above_hull_meV_per_atom": 80, "magnetic_order": "none"}, "notes_on_the_results": {"notes": ["Those differ slightly, which adds to the error of any difference between the runs, and can by itself fail a check.", "The field's k-mesh was a little too coarse. So HSE06's response is corrected by two thirds of the change that r²SCAN shows from that mesh to a converged one, since HSE06's electronic permittivity changed by about that share in our tests. Uncorrected, the mean electronic permittivity is 5.22.", "The structure's stability wasn't tested in HSE06. In r²SCAN a vibration at Γ is imaginary, at 26i cm⁻¹."]}, "run_times": {"this_property": ["HSE06 single point (8 atoms, 32 k-points): 20 s on 16 vCPUs (Intel Xeon).", "HSE06 DFPT permittivity and Born charges with their ground state (8 atoms, 32 k-points): 6.0 min on 16 vCPUs (Intel Xeon).", "r²SCAN DFPT permittivity and Born charges with their ground state (8 atoms, 32 k-points): 1.9 min on 4 vCPUs (Intel Xeon).", "r²SCAN DFPT permittivity and Born charges with their ground state (8 atoms, 80 k-points, further k-points of its own for the field's response): 24 s on 16 vCPUs (Intel Xeon).", "Together these used 1.9 vCPU-hours."]}}